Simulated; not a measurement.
{"formula": "NaCmCl4", "space_group": "P-1", "property": "refractive index and optical absorption", "method": {"name": "r²SCAN+rVV10 by independent particles, moved to HSE06's gap, without excitons, local fields, phonons or spin–orbit coupling", "program": "dft", "known_error": "We have no test on magnets, and in our tests on 54 other crystals with direct gaps over 1.2 eV, it missed the refractive index measured below the gap by 3% on average."}, "notes": ["In a magnet one shift for all transitions is crude, and those within an ion's own shell, which colour many such crystals, are missing. If p, d or f levels of Cm form a band edge, spin–orbit coupling mixes them, which can brighten a weak or forbidden transition, though not one that parity forbids. r²SCAN+rVV10 misplaces the f levels of Cm, so the transitions from or to them are unreliable.", "Spin–orbit coupling, which is left out, narrows the band gap by an estimated 0.41 eV, and may move the onsets by as much.", "The onsets share the error of HSE06's gap. We have no test on such magnets, and in our tests on four magnetic dioxides of actinides HSE06 missed the measured gap by 0.3 eV on average.", "The remaining notes are on the crystal's structure and ground state.", "Nearly all the compounds of Cm from which the hull is built are copies of like elements' compounds, so a missing competing phase is likelier than usual.", "The gap of a halide in r²SCAN+rVV10 is typically 25 to 35% too narrow, by our tests.", "With spin–orbit coupling a gap in r²SCAN+rVV10 is usually too narrow, so it needn't be nearer the real one than the gap without.", "r²SCAN+rVV10 can choose the wrong magnetic order, or give one to a crystal that really has none."], "structure": {"cell": {"a": 6.562, "b": 6.73, "c": 6.97, "alpha": 89.91, "beta": 88.68, "gamma": 80.56}, "sites": [["Na", "2i", 0.2235, 0.1895, 0.0436], ["Cm", "2i", 0.2118, 0.7026, 0.4423], ["Cl", "2i", 0.0603, 0.4963, 0.7534], ["Cl", "2i", 0.0833, 0.9947, 0.7215], ["Cl", "2i", 0.4011, 0.7844, 0.1209], ["Cl", "2i", 0.4176, 0.3012, 0.3845]], "relaxed_in": "r²SCAN+rVV10", "starting_structure": "a guess, made by putting other elements into another crystal's structure, with its cell estimated from like compounds, by learned potentials and a fit to DFT's volumes"}, "values": {"refractive_index_at_long_wavelengths": 1.76, "electronic_permittivity": 3.09, "refractive_index_at_589_nm": 1.78, "refractive_index_at_589_nm_by_polarisation": {"at 26° from b": 1.76, "at 44° from a": 1.78, "at 30° from c": 1.79}, "birefringence_at_long_wavelengths": 0.027, "birefringence_at_589_nm": 0.029, "abbe_number": 48, "onset_of_direct_absorption_at_1_per_μm_eV": 5.97, "onset_above_band_gap_eV": 0.13, "onset_of_direct_absorption_at_10_per_μm_eV": 6.21, "direct_absorption_at_589_nm_per_μm": 0, "efficiency_of_an_ideal_solar_cell_0.5_μm_thick_by_direct_absorption_percent": 0.0}, "ground_state": {"method": "r²SCAN+rVV10", "program": "dft", "energy_above_hull_meV_per_atom": 23, "magnetic_order": "antiferromagnetic"}, "notes_on_the_results": {"notes": ["Every transition is moved up by 1.87 eV, which makes the least direct gap 5.90 eV, as in HSE06. The band gap in HSE06 is 5.85 eV, and without phonons nothing is absorbed between the two.", "The transition across r²SCAN+rVV10's least direct gap, at Γ, is forbidden or nearly so: its Kane energy 2|p|²/m is under 0.01 eV. The first transition at that point whose mean Kane energy is 1 eV or more lies 1.45 eV higher.", "The polarisations' onsets lie close together: their spread, from where one reaches 1 per μm to where all do, is 0.08 eV.", "Up to 13 eV, the mean ε₂, smoothed by 0.1 eV, has peaks of 1.2 at 6.5 eV, 2.5 at 7.8 eV, 4.1 at 9.4 eV and 4.2 at 11.2 eV."]}, "run_times": {"this_property": ["HSE06 single point with band energies (12 atoms, 3×3×3 k-mesh, bands at 7 k-points, spin-polarised): 8.0 min on 16 vCPUs (Intel Xeon).", "r²SCAN+rVV10 single point with independent-particle optics, 2 runs (12 atoms, 144 k-points, spin-polarised): 2.0 min (1 k-point for the optics, 52 empty bands) and 28 min (80 empty bands, k·p interpolation between the k-points) on 16 vCPUs (Intel Xeon).", "Together these used 10 vCPU-hours."]}}